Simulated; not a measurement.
{"formula": "InW4Se8", "space_group": "F-43m", "property": "band gap and magnetic moments under pressure", "method": {"name": "r²SCAN, from cells of slightly less and more volume with the shape and atoms relaxed, at 0 K", "program": "dft", "known_error": "In our tests of r²SCAN on nine mostly stiff crystals without moments, the gap's dE/d ln V was on average 1.0 eV from the measured one and its dE/dP 7 meV per GPa, though a soft crystal's error per GPa can be many times that, and those tests say nothing of a magnet's slopes."}, "notes": ["The slopes leave out spin–orbit coupling, which can change them.", "The remaining notes are on the crystal's structure and ground state.", "With spin–orbit coupling a gap in r²SCAN is usually too narrow, so it needn't be nearer the real one than the gap without.", "r²SCAN can choose the wrong magnetic order, or give one to a crystal that really has none."], "caution": "Some of these results are doubtful; see the notes after them.", "values": {"gap_slope_with_pressure_meV_per_GPa": -8.6, "gap_slope_with_log_volume_eV": 0.74, "least_direct_gap_slope_with_log_volume_eV": 0.94, "log_moment_slope_with_log_volume": 0.42, "hydrostatic_bulk_modulus_GPa": 85.9}, "structure": {"cell": {"a": 10.37}, "sites": [["In", "4a", 0, 0, 0], ["W", "16e", 0.4015, 0.4015, 0.4015], ["Se", "16e", 0.1413, 0.1413, 0.1413], ["Se", "16e", 0.6349, 0.6349, 0.6349]], "relaxed_in": "r²SCAN", "starting_structure": "a guess, made by putting other elements into a known structure and scaling its cell"}, "ground_state": {"method": "r²SCAN", "program": "dft", "energy_above_hull_meV_per_atom": 100, "band_gap_eV": 0.42, "band_gap_with_spin_orbit_eV": 0.28, "magnetic_order": "ferromagnetic", "kind_of_order_is_decided_in_this_method": false}, "notes_on_the_results": {"notes": ["With 2% less and more volume (steps of 0.02 in ln V), and the shape and atoms relaxed, in the same magnetic order, the pressure changes by +1.81 and −1.62 GPa, which is a bulk modulus of 85.9 GPa.", "The r²SCAN gap changes by −15 meV when squeezed and by +15 meV when stretched, so dE/d ln V is 0.74 eV and dE/dP is −8.6 meV per GPa.", "The least direct gap changes by −19 meV when squeezed and by +19 meV when stretched, so its dE/d ln V is 0.94 eV and its dE/dP is −10.9 meV per GPa.", "The integral of the spin density's size, which is 0.10 μB per atom, changes by −0.84% when squeezed and by +0.83% when stretched, so d ln m/d ln V is 0.42. The net moment doesn't change.", "A slope of under 1 eV in the volume is within the method's error, so even its sign is unsure.", "The remaining notes are on the crystal's structure and ground state.", "The magnetic order is undecided, since the lowest states are too close to rank with confidence.", "A distortion to a lower symmetry strains the crystal by up to 1.4% and shifts atoms by up to 0.07 Å, which is averaged out in the structure that is given.", "In r²SCAN, a gap as narrow as this crystal's is often half the real one, or less."]}, "run_times": {"this_property": ["r²SCAN relaxation in a fixed cell, 5 runs (13 atoms, 5×5×5 k-mesh, spin-polarised): from 31 s (1 step) to 1.7 min (6 steps) on 16 vCPUs (Intel Xeon), summing to 4.8 min.", "r²SCAN single point with band energies, 3 runs (13 atoms, 5×5×5 k-mesh, bands at 16 k-points, spin-polarised): 15 to 20 s each on 16 vCPUs (Intel Xeon), summing to 52 s.", "Together these used 90 vCPU-minutes."]}}